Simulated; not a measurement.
{"formula": "La2CuZn4Al3", "space_group": "P-4m2", "property": "Bader charges", "method": {"name": "r²SCAN, with Bader's analysis of the density", "program": "our DFT code", "known_error": "In our tests on over 100 crystals, our DFT code's and VASP's mean charges of an element differed by 0.01 e in the median, and by about 0.3 e at most, in perchlorates, where our DFT code's match a calculation with all the electrons."}, "notes": ["Sites are numbered by element in the order of the structure's list, and are given only where an element's atoms differ by 0.05 e or more.", "A Bader charge is not an oxidation state: in a salt it's usually smaller, and in an alloy it also counts how the atoms share the space.", "Our own script averages the atoms' charges, and gives any maximum of the density on a bond between two like atoms of a non-metal or metalloid to those atoms.", "Electrons between the atoms, as in an electride, count as an atom's unless the density has a maximum there."], "structure": {"cell": {"a": 4.334, "c": 10.421}, "sites": [["La", "2g", 0, 0.5, 0.2482], ["Cu", "1a", 0, 0, 0], ["Zn", "1c", 0.5, 0.5, 0.5], ["Zn", "1d", 0, 0, 0.5], ["Zn", "2g", 0, 0.5, 0.8753], ["Al", "1b", 0.5, 0.5, 0], ["Al", "2g", 0, 0.5, 0.6336]], "relaxed_in": "r²SCAN", "starting_structure": "a calculated one from the Alexandria database"}, "values": {"mean_charges_e": {"La": 1.44, "Cu": -0.45, "Zn": -1.08, "Al": 0.63}, "charges_of_unlike_sites_e": {"Zn1": -1.0, "Zn2": -0.98, "Zn3": -1.17, "Al1": 0.8, "Al2": 0.55}, "mean_basin_volumes_Å3": {"La": 23.1, "Cu": 17.6, "Zn": 21.9, "Al": 14.8}}, "ground_state": {"method": "r²SCAN", "program": "our DFT code", "energy_above_hull_meV_per_atom": 56, "magnetic_order": "none"}, "run_times": {"this_property": ["Our DFT code, r²SCAN single point with Bader charges (10 atoms, 432 k-points): 52 s on 4 vCPUs (Intel Xeon)."]}}